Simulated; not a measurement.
{"formula": "Nb5Se8", "space_group": "C2/m", "property": "electric field gradients and quadrupole couplings", "method": {"name": "r²SCAN", "program": "dft", "known_error": "In our tests on 74 crystals, none a known magnet or with a U, 83 quadrupole couplings lay typically 10% from the measured ones, but small ones can be far off, and in four salts with nearly degenerate d orbitals Fe's Mössbauer splittings were mostly 1.6 to 3 times too large."}, "notes": ["The gradients are for atoms at rest. Vzz is the tensor's principal value of largest size. A coupling is the size of eQVzz/h, for the isotope's tabulated quadrupole moment Q (Stone, IAEA, INDC(NDS)-0833, 2021). A site's number counts its element's sites in the structure's order.", "The gradients are those of the magnetic state, whose order, uneven filling of the orbitals or slight distortion can give a site a gradient or an asymmetry that the structure's symmetry forbids. Where it makes a site's atoms differ, the largest is given. An NQR line leaves out the hyperfine field of that order, which would split it.", "The remaining notes are on the crystal's structure and ground state.", "r²SCAN can give a metal moments that are too large, or that the real one lacks, and can choose the wrong order."], "caution": "Some of these results are doubtful; see the notes after them.", "structure": {"cell": {"a": 12.61, "b": 7.256, "c": 8.661, "beta": 134.81}, "sites": [["Nb", "2a", 0, 0, 0], ["Nb", "4h", 0, 0.3024, 0.5], ["Nb", "4i", 0.282, 0, 0.056], ["Se", "4i", 0.0146, 0, 0.3204], ["Se", "4i", 0.4343, 0, 0.6668], ["Se", "8j", 0.208, 0.2549, 0.174]], "relaxed_in": "r²SCAN", "starting_structure": "a guess, made by putting other elements into another crystal's structure, and relaxing or resizing it with learned potentials"}, "values": {"sites": {"Nb1": {"Vzz_1e21_V_per_m2": 5.98, "asymmetry": 0.67, "Vzz_axis": "at 51° to its shortest bond (to Se)", "isotope": "93Nb", "quadrupole_coupling_size_MHz": 46.2, "highest_NQR_line_MHz": 7.42}, "Nb2": {"Vzz_1e21_V_per_m2": 4.55, "asymmetry": 0.48, "Vzz_axis": "at 88° to its shortest bond (to Se)", "isotope": "93Nb", "quadrupole_coupling_size_MHz": 35.2, "highest_NQR_line_MHz": 5.76}, "Nb3": {"Vzz_1e21_V_per_m2": -8.93, "asymmetry": 0.63, "Vzz_axis": "towards a neighbouring Se", "isotope": "93Nb", "quadrupole_coupling_size_MHz": 69.1, "highest_NQR_line_MHz": 11.1}, "Se1": {"Vzz_1e21_V_per_m2": -4.79, "asymmetry": 0.38}, "Se2": {"Vzz_1e21_V_per_m2": -5.16, "asymmetry": 0.42}, "Se3": {"Vzz_1e21_V_per_m2": -3.03, "asymmetry": 0.18}}}, "ground_state": {"method": "r²SCAN", "program": "dft", "energy_above_hull_meV_per_atom": 65, "magnetic_order": "ferromagnetic"}, "notes_on_the_results": {"notes": ["By Löwdin's projections, Nb1's d orbitals hold 4.03 electrons, and dxy + dx²−y² − (dxz + dyz)/2 − dz² is +0.24, with z along the axis of Vzz; Nb2's d orbitals hold 4.17 electrons, and dxy + dx²−y² − (dxz + dyz)/2 − dz² is +0.13, with z along the axis of Vzz; Nb3's d orbitals hold 4.10 electrons, and dxy + dx²−y² − (dxz + dyz)/2 − dz² is −0.26, with z along the axis of Vzz. These counts move charge from anions to cations, so they compare only between sites with like neighbours, and to about 0.03 electron. A positive imbalance makes Vzz more positive, but uneven p orbitals, which aren't counted, often outweigh it.", "At Se1, Se2 and Se3, a coarser mesh of k-points may change the gradient by up to a quarter, or by 0.04 × 10²¹ V/m² where it is small.", "The remaining notes are on the crystal's structure and ground state.", "The crystal lies 65 meV per atom above another structure of this formula, one built by analogy with a form of Nb₄VSe₈, in space group P6_3/mmc."]}, "run_times": {"this_property": ["r²SCAN single point with electric field gradients, 2 runs (13 atoms, spin-polarised): 63 s (7×7×7 k-mesh) and 1.8 min (672 k-points) on 16 vCPUs (AMD EPYC).", "r²SCAN single point (13 atoms, 384 k-points, spin-polarised): 2.2 min on 16 vCPUs (AMD EPYC).", "Together these used 82 vCPU-minutes."]}}